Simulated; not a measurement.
{"formula": "V2Pt9Ag", "space_group": "P4/mmm", "property": "relaxed structure and formation energy", "method": {"name": "r²SCAN", "program": "our DFT code", "known_error": "On magnetic metals in our tests, it missed measured formation enthalpies by 0.08 eV per atom and volumes by 2% on average. Its competing phases and elements may have used any of our builds. Put on one zero, their energies agreed within 0.13 meV per atom in nine of ten, but about one magnetic run in fifty ended in another state."}, "notes": ["A learned potential took the relaxation's first steps, and DFT finished it. No distortion of lower symmetry was looked for, except any that an order of spins or orbitals brings, so the crystal may be unstable against one.", "The values with spin–orbit coupling rest on a further run, with no atom moved and the spins started along c. All the others leave it out. In our tests on six compounds, our DFT code and VASP differed by 0.01 eV per atom on average in the coupling's effect on the formation energy.", "The hull is built from a list of measured and predicted phases of these elements, in the same method. Most of those were relaxed by a learned potential and then loosely by DFT, which in a few left the potential's cell as it was.", "In our tests the cohesive energies of 22 transition metals missed by 0.4 eV per atom on average, and a compound carries its elements' errors in proportion.", "The states at the Fermi level are averaged over about 0.1 eV.", "A label such as Pt1 counts that element's sites, in the structure's order.", "The formation energy is relative to bcc V, fcc Pt and fcc Ag.", "Our list of phases has no other structure of this formula, so none was compared.", "r²SCAN can give a metal moments that are too large, or that the real one lacks, and can choose the wrong order."], "values": {"formation_energy_eV_per_atom": -0.378, "energy_above_hull_meV_per_atom": 5, "cohesive_energy_eV_per_atom": 5.66, "band_gap_eV": 0.0, "states_at_fermi_level_per_eV_per_atom": 0.9, "unenhanced_sommerfeld_coefficient_mJ_per_K2_per_mol_of_atoms": 2.13, "density_g_per_cm3": 18.09, "volume_Å3_per_atom": 15.03, "magnetic_order": "antiferromagnetic", "kind_of_order_is_decided_in_this_method": true, "net_moment_μB_per_formula_unit": 0.0, "formation_energy_with_spin_orbit_eV_per_atom": -0.362, "band_gap_with_spin_orbit_eV": 0.0, "states_at_fermi_level_with_spin_orbit_per_eV_per_atom": 0.9, "dimensions_of_bonding": 3, "is_polar": false, "nearest_neighbours_Å": {"V–Pt": 2.66, "Pt–Pt": 2.73, "Pt–Ag": 2.76}, "neighbours": {"V": "12 Pt (4 at 2.66, 4 at 2.77 and 4 at 2.81 Å) [cuboctahedron]", "Pt1": "4 Ag at 2.76 Å and 8 Pt at 2.85 Å [cuboctahedron]", "Pt2": "8 Pt (4 at 2.73 and 4 at 2.76 Å) and 4 V at 2.81 Å [cuboctahedron]", "Pt3": "8 Pt at 2.73 Å and 4 V at 2.77 Å [cuboctahedron]", "Pt4": "2 V at 2.66 Å, 8 Pt (2 at 2.73, 4 at 2.76 and 2 at 2.85 Å) and 2 Ag at 2.85 Å [cuboctahedron]", "Ag": "12 Pt (4 at 2.76 and 8 at 2.85 Å) [cuboctahedron]"}, "shortest_distances_of_other_pairs_Å": {"V–Ag": 3.88, "V–V": 3.91, "Ag–Ag": 3.91}, "lowest_mixture_of_other_formulas": [{"formula": "VPt5", "space_group": "Cmmm", "share_of_atoms": 0.5, "formation_energy_eV_per_atom": -0.39, "structure_is_from": "Alexandria"}, {"formula": "VPt3", "space_group": "Pm-3m", "share_of_atoms": 0.333, "formation_energy_eV_per_atom": -0.524, "structure_is_from": "the Materials Project"}, {"formula": "PtAg", "space_group": "R-3m", "share_of_atoms": 0.167, "formation_energy_eV_per_atom": -0.082, "structure_is_from": "the Materials Project"}], "energy_above_that_mixture_meV_per_atom": 5}, "structure": {"cell": {"a": 3.91, "c": 11.801}, "sites": [["V", "2g", 0, 0, 0.3284], ["Pt", "1c", 0.5, 0.5, 0], ["Pt", "2e", 0, 0.5, 0.5], ["Pt", "2h", 0.5, 0.5, 0.338], ["Pt", "4i", 0, 0.5, 0.1762], ["Ag", "1a", 0, 0, 0]], "relaxed_in": "r²SCAN", "before_relaxation": {"source": "a calculated one from the Alexandria database", "space_group": "P4/mmm", "cell": {"a": 3.943, "c": 11.841}, "sites": [["V", "2g", 0, 0, 0.3274], ["Pt", "1c", 0.5, 0.5, 0], ["Pt", "2e", 0, 0.5, 0.5], ["Pt", "2h", 0.5, 0.5, 0.3386], ["Pt", "4i", 0, 0.5, 0.1778], ["Ag", "1a", 0, 0, 0]]}}, "run_times": {"relaxation_and_ground_state": ["The learned potential PET-OMat, first guess at the structure, which DFT may not use (12 atoms): 9 s on 4 vCPUs (AMD EPYC).", "Our DFT code, r²SCAN single point, 7 runs (12 atoms): from 15 s (243 k-points, light settings) to 32 s (243 k-points, spin-polarised, light settings) on 4 vCPUs, summing to 2.6 min.", "Our DFT code, r²SCAN single point, 14 runs (spin-polarised): from 12 s (24 atoms, 100 k-points, light settings) to 64 s (48 atoms, 64 k-points, light settings) on 16 vCPUs, summing to 5.7 min.", "Our DFT code, r²SCAN relaxation, 4 runs (spin-polarised): from 15 s (12 atoms, 196 k-points, 5 steps) to 58 s (24 atoms, 324 k-points, 4 steps) on 16 vCPUs, summing to 2.1 min.", "Our DFT code, r²SCAN single point with band energies (24 atoms, 324 k-points, bands at 77 k-points, spin-polarised): 54 s on 16 vCPUs (AMD EPYC).", "Our DFT code, r²SCAN single point with density of states (24 atoms, 98 k-points, 784-point k-mesh for the density of states, spin-polarised): 72 s on 16 vCPUs (Intel Xeon).", "Our DFT code, r²SCAN+SOC single point with density of states (24 atoms, 98 k-points, 784-point k-mesh for the density of states): 1.7 min on 16 vCPUs (AMD EPYC).", "Together these used 3.3 vCPU-hours."]}}